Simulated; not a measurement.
{"formula": "CeRhSn2", "space_group": "Cmcm", "property": "electric field gradients and quadrupole couplings", "method": {"name": "r²SCAN", "program": "dft", "known_error": "In our tests on 74 crystals, none a known magnet or with a U, 83 quadrupole couplings lay typically 10% from the measured ones, but small ones can be far off, and in four salts with nearly degenerate d orbitals Fe's Mössbauer splittings were mostly 1.6 to 3 times too large."}, "notes": ["The gradients are for atoms at rest. Vzz is the tensor's principal value of largest size. A site's number counts its element's sites in the structure's order.", "Spin–orbit coupling is left out, which can move the gradients at and beside Ce and Sn. In our tests it moved some heavy elements' by next to nothing, and Bi's in Bi₂Se₃ by over half.", "The gradients are those of the magnetic state, whose order, uneven filling of the orbitals or slight distortion can give a site a gradient or an asymmetry that the structure's symmetry forbids. Where it makes a site's atoms differ, the largest is given.", "The remaining notes are on the crystal's structure and ground state.", "r²SCAN leaves the 4f electron of trivalent Ce at the Fermi level, which can make an insulator a metal. A partly filled 4f shell has several states in r²SCAN, and a calculation can end in one that is up to 0.1 eV per atom above the lowest.", "r²SCAN can give a metal moments that are too large, or that the real one lacks, and can choose the wrong order."], "caution": "Some of these results are doubtful; see the notes after them.", "structure": {"cell": {"a": 4.628, "b": 17.093, "c": 9.646}, "sites": [["Ce", "4a", 0, 0, 0], ["Ce", "4c", 0, 0.2052, 0.25], ["Rh", "8f", 0, 0.3532, 0.5046], ["Sn", "4c", 0, 0.4086, 0.25], ["Sn", "4c", 0, 0.5738, 0.25], ["Sn", "8f", 0, 0.198, 0.5889]], "relaxed_in": "r²SCAN", "starting_structure": "a calculated one from the Materials Project"}, "values": {"sites": {"Ce1": {"Vzz_1e21_V_per_m2": null}, "Ce2": {"Vzz_1e21_V_per_m2": null}, "Rh": {"Vzz_1e21_V_per_m2": -5.05, "asymmetry": 0.68, "Vzz_axis": "towards a neighbouring Sn"}, "Sn1": {"Vzz_1e21_V_per_m2": -18.8, "asymmetry": 0.9}, "Sn2": {"Vzz_1e21_V_per_m2": 13.0, "asymmetry": 0.93}, "Sn3": {"Vzz_1e21_V_per_m2": 17.6, "asymmetry": 0.15}}}, "ground_state": {"method": "r²SCAN", "program": "dft", "energy_above_hull_meV_per_atom": 0, "magnetic_order": "antiferromagnetic", "kind_of_order_is_decided_in_this_method": false}, "notes_on_the_results": {"notes": ["In 10²¹ V/m², Vzz comes out as +9.86 (asymmetry 0.70) at Ce1 and +4.37 (asymmetry 0.89) at Ce2. That isn't given as a value, since the f shell may be partly filled, and this calculation can't be relied on for which of its orbitals are filled.", "At Rh, a coarser mesh of k-points changes the gradient by 10%.", "By Löwdin's projections, Rh's d orbitals hold 8.48 electrons, and dxy + dx²−y² − (dxz + dyz)/2 − dz² is −0.03, with z along the axis of Vzz. These counts move charge from anions to cations, so they compare only between sites with like neighbours, and to about 0.03 electron. A positive imbalance makes Vzz more positive, but uneven p orbitals, which aren't counted, often outweigh it.", "At Sn1, Sn2 and Sn3, a coarser mesh of k-points may change the gradient by up to a quarter, or by 0.04 × 10²¹ V/m² where it is small.", "Where the asymmetry is near 1, Vzz's sign and axis say little.", "The remaining notes are on the crystal's structure and ground state.", "Learned potentials relaxed some other structures of this formula and put them higher, and DFT didn't calculate them, so one may still be lower.", "The magnetic order is undecided, since the lowest states are too close to rank with confidence."]}, "run_times": {"this_property": ["r²SCAN single point with electric field gradients, with its SCF unconverged, 4 runs (32 atoms, spin-polarised): from 15 min (72 k-points) to 42 min (144 k-points) on 16 vCPUs (AMD EPYC), summing to 2.0 h.", "r²SCAN single point with electric field gradients, 2 runs (32 atoms, spin-polarised): 51 min (72 k-points) and 1.7 h (144 k-points) on 32 vCPUs (AMD EPYC).", "r²SCAN single point, with its SCF unconverged (32 atoms, 144 k-points, spin-polarised): 35 min on 16 vCPUs (AMD EPYC).", "r²SCAN single point (32 atoms, 144 k-points, spin-polarised): 96 min on 32 vCPUs (AMD EPYC).", "Together these used 175 vCPU-hours."]}}